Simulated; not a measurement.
{"formula": "Sr2MnMoN4", "space_group": "Pmmn", "property": "magnetic ground state among collinear orders", "method": {"name": "r²SCAN", "program": "dft", "known_error": "On insulators without a U in our tests, it told rightly whether a magnet has a net moment or is an antiferromagnet in 124 of 135, missed measured ordered moments by 0.4 μB on average, and gave an order to 9 of 22 that really have none. Its competing phases and elements may have used any of our builds. Put on one zero, their energies agreed within 0.13 meV per atom in nine of ten, but about one magnetic run in fifty ended in another state."}, "notes": ["The moments are spins alone, and a site's is that within a sphere whose radius is about 0.4 of its atom's shortest bond."], "caution": "Some of these results are doubtful; see the notes after them.", "structure": {"origin_choice": 2, "cell": {"a": 5.84, "b": 7.104, "c": 6.126}, "sites": [["Sr", "4e", 0.25, 0.0012, 0.2422], ["Mn", "2a", 0.25, 0.25, 0.7791], ["Mo", "2b", 0.25, 0.75, 0.8034], ["N", "4e", 0.25, 0.52, 0.6521], ["N", "4f", 0.5017, 0.25, 0.0083]], "relaxed_in": "r²SCAN", "starting_structure": "a calculated one from the Alexandria database"}, "values": {"magnetic_order": "antiferromagnetic", "kind_of_order_is_decided_in_this_method": true, "net_moment_μB_per_formula_unit": 0.0, "site_moments_μB": {"Mn": [3.62, -3.62]}, "list_of_orders": [{"order": "the ground state's order (spins opposed in all of the Mn–Mn pairs at 5.37 Å and all at 5.72 Å)", "energy_meV_per_magnetic_atom": -76}, {"order": "spins opposed in half of the Mn–Mn pairs at 5.37 Å, half at 5.72 Å and all at 6.12 Å", "energy_meV_per_magnetic_atom": -73}, {"order": "spins opposed in half of the Mn–Mn pairs at 5.37 Å, half at 5.72 Å and none at 6.12 Å", "energy_meV_per_magnetic_atom": -68}, {"order": "spins opposed in all of the Mn–Mn pairs at 5.37 Å and none at 5.72 Å", "energy_meV_per_magnetic_atom": -63}, {"order": "parallel spins", "energy_meV_per_magnetic_atom": 0}]}, "ground_state": {"method": "r²SCAN", "program": "dft", "energy_above_hull_meV_per_atom": 20}, "notes_on_the_results": {"notes": ["By their coarse meshes of k-points, the list's energies can be several meV off.", "In a separate calculation of its elastic constants at 0 K, a strain lowered the structure's energy, so it came out mechanically unstable. These values are for it undistorted.", "Spins are opposed in all of the Mn–Mn pairs at 5.34 Å and in all at 5.73 Å. The spins form alternating (010) layers, 3.6 Å apart.", "This is the lowest state found from ten collinear starts. The list's distances and energies, per Mn, are from rougher runs with fewer k-points, on the structure relaxed from parallel spins. With the two compared states relaxed and with the full k-points, this state lies 80 meV per Mn below parallel spins. In rougher runs, whose k-points may differ, another magnetic order lies only 2.6 meV per Mn above the one that is given, and has a gap in r²SCAN that is about 0.4 eV wider. The list leaves out further states, from −62 up.", "Without a U, the gap in r²SCAN of a compound with moments on an open d shell can be several times too narrow."]}}